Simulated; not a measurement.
{"formula": "K2TiSi3O9", "space_group": "R3", "property": "band gap", "method": {"name": "HSE06, without phonons or spin–orbit coupling, but for the values that name the coupling", "program": "dft"}, "notes": ["HSE06's band edges were sought on its k-mesh, at points where the ground state's bands lie at or near their edges, and where its own levels pointed to a narrower gap. So a place that symmetry doesn't fix is usually taken from those bands, and is only rough.", "Coordinates of k are in the reciprocal axes of the conventional cell."], "structure": {"cell": {"a": 10.049, "c": 14.774}, "sites": [["K", "3a", 0, 0, 0], ["K", "9b", 0.0054, 0.7733, 0.5002], ["Ti", "3a", 0, 0, 0.2759], ["Ti", "3a", 0, 0, 0.758], ["Si", "9b", 0.0696, 0.3445, 0.3305], ["Si", "9b", 0.1189, 0.35, 0.8298], ["O", "9b", 0.0325, 0.3564, 0.2235], ["O", "9b", 0.045, 0.1763, 0.3516], ["O", "9b", 0.0783, 0.8943, 0.8352], ["O", "9b", 0.0885, 0.3867, 0.7255], ["O", "9b", 0.179, 0.1272, 0.1967], ["O", "9b", 0.1848, 0.092, 0.6827]], "relaxed_in": "r²SCAN", "starting_structure": "a measured one from the Crystallography Open Database"}, "values": {"band_gap_eV": 5.34, "gap_type": "indirect", "valence_top_at": "zone-boundary point k = (0.5, 0, 0.5)", "conduction_bottom_at": "near k = (0, 0, 0.29)", "least_direct_gap_eV": 5.38, "least_direct_gap_at": "zone-boundary point k = (0.5, 0, 0.5)", "band_gap_with_spin_orbit_eV": 5.33}, "ground_state": {"method": "r²SCAN", "program": "dft", "energy_above_hull_meV_per_atom": 5, "band_gap_eV": 3.98, "magnetic_order": "none"}, "notes_on_the_results": {"notes": ["The gap with spin–orbit coupling is HSE06's, less the 0.01 eV that the coupling takes from the gap in r²SCAN on this structure.", "The remaining notes are on the crystal's structure and ground state.", "The crystal lies 5 meV per atom above another structure of this formula, a measured one (COD 9007381) in space group P6_3/m."], "on_the_method": {"known_error": "In our tests on 35 oxides of early transition metals to which it gave over 4 eV, HSE06's gap was always wider than the measured one, mostly an edge of absorption, by 1.0 eV on average."}}, "run_times": {"this_property": ["HSE06 single point with band energies (30 atoms, 3×3×3 k-mesh, bands at 6 k-points): 59 s on 16 vCPUs (Intel Xeon).", "r²SCAN+SOC single point with band energies (30 atoms, 3×3×3 k-mesh, with a search for the band edges over many further k-points): 62 s on 16 vCPUs (AMD EPYC).", "Together these used 32 vCPU-minutes.", "Of these, the runs added for a study of the band edges with spin–orbit coupling (methods run: r²SCAN+SOC) used 17 vCPU-minutes.", "A calculation may also rest on runs that weren't added for it."]}}